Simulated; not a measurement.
{"series": "Reduction of W(V) with 2 × chloride, at a net charge of q, to W(IV), with a proton for each electron", "what_changes": "the net charge q, by protons", "about": "These values are gathered from the members' own records, and the series may have further members that aren't given here. A pair of members is compared in the methods that have both. The methods disagree on it if two put it in opposite orders, each by more than any stated margin, and it's otherwise too close to tell if one is within that margin. Signs are counted likewise. A percentage is null where the mean size is within the margin. Agreement between methods doesn't show that they're right.", "quantities": [{"quantity": "standard potential against the hydrogen electrode, in V, with 12 outer waters", "methods_and_checks": ["Single points in def2-TZVPD and SMD water, with any CCSD(T) in a local approximation (DLPNO) and near its basis limit, on B3LYP-D4's structures and vibrations of the lowest forms that a learned potential proposed, at 25 °C. Any CCSD(T) has ωB97M-V's outer waters. All methods share their arrangements, which scatter by about 6 kJ/mol a solute, so small differences between members may be chance. Against 76 potentials that were measured, or follow from measured constants, ωB97M-V's values with 12 outer waters were 0.20 V off on average (34% of their mean size), with a mean error of +0.12. The other methods' average misses were: PBE0-D3(BJ) 0.19, r²SCAN-D4 0.31, CCSD(T) 0.08 (on 12). Between like-charged cases that differ only in the ion or the ligand, the 104 changes were off by 35% of their measured mean size, and 96% of the 83 of 0.2 V or more had the right sign. Within one oxidation state, the 46 changes were off by 14% of their measured mean size, and 100% of the 35 of 0.2 V or more had the right sign. The check of ωB97M-V, whose marks were 0.3 V, 50% and 85%, was passed."], "members": [{"member": "q = 0", "note": "[WOCl₂(OH)(H₂O)₂] + H⁺ + e⁻ ⇌ [WCl₂(OH)₂(H₂O)₂].", "ωB97M-V": -0.46, "PBE0-D3(BJ)": -0.57, "r²SCAN-D4": -0.76}, {"member": "q = −1", "note": "[WOCl₂(OH)₂(H₂O)]⁻ + H⁺ + e⁻ ⇌ [WCl₂(OH)₃(H₂O)]⁻.", "ωB97M-V": -0.4, "PBE0-D3(BJ)": -0.49, "r²SCAN-D4": -0.71}], "agreement": {"margin": 0.05, "all methods": {"on_each_member's_sign": {"agree": 2, "disagree": 0}, "on_each_pair's_order": {"agree": 0, "disagree": 0, "too_close_to_tell": 1}}, "PBE0-D3(BJ) against ωB97M-V": {"on_each_member's_sign": {"agree": 2, "disagree": 0}, "on_each_pair's_order": {"agree": 1, "disagree": 0}, "mean_difference": -0.1, "mean_absolute_difference_as_percent_of_the_mean_size": 23.3, "mean_absolute_difference_in_changes_between_members_as_percent_of_their_mean_size": 33.3}, "r²SCAN-D4 against ωB97M-V": {"on_each_member's_sign": {"agree": 2, "disagree": 0}, "on_each_pair's_order": {"agree": 0, "disagree": 0, "too_close_to_tell": 1}, "mean_difference": -0.305, "mean_absolute_difference_as_percent_of_the_mean_size": 70.9, "mean_absolute_difference_in_changes_between_members_as_percent_of_their_mean_size": 16.7}}}, {"quantity": "standard potential against the hydrogen electrode, in V, with no outer waters", "methods_and_checks": ["Single points in def2-TZVPD and SMD water, with any CCSD(T) in a local approximation (DLPNO) and near its basis limit, on B3LYP-D4's structures and vibrations of the lowest forms that a learned potential proposed, at 25 °C. Each species' form was chosen by ωB97M-V, allowing for outer waters, and so needn't be its lowest without them, or in another method. Against 76 potentials that were measured, or follow from measured constants, ωB97M-V's values with no outer waters were 0.47 V off on average (83% of their mean size), with a mean error of +0.43. The other methods' average misses were: PBE0-D3(BJ) 0.36, r²SCAN-D4 0.27, LC-ωPBE-D3(BJ) 0.44, CCSD(T) 0.29 (on 12). Between like-charged cases that differ only in the ion or the ligand, the 104 changes were off by 29% of their measured mean size, and 99% of the 83 of 0.2 V or more had the right sign. Within one oxidation state, the 46 changes were off by 18% of their measured mean size, and 100% of the 35 of 0.2 V or more had the right sign. The check of ωB97M-V, whose marks were 0.3 V, 50% and 85%, was missed."], "members": [{"member": "q = 0", "note": "[WOCl₂(OH)(H₂O)₂] + H⁺ + e⁻ ⇌ [WCl₂(OH)₂(H₂O)₂].", "ωB97M-V": -0.46, "PBE0-D3(BJ)": -0.51, "r²SCAN-D4": -0.72, "LC-ωPBE-D3(BJ)": -0.39}, {"member": "q = −1", "note": "[WOCl₂(OH)₂(H₂O)]⁻ + H⁺ + e⁻ ⇌ [WCl₂(OH)₃(H₂O)]⁻.", "ωB97M-V": -0.61, "PBE0-D3(BJ)": -0.69, "r²SCAN-D4": -0.9, "LC-ωPBE-D3(BJ)": -0.57}], "agreement": {"margin": 0.05, "all methods": {"on_each_member's_sign": {"agree": 2, "disagree": 0}, "on_each_pair's_order": {"agree": 1, "disagree": 0}}, "PBE0-D3(BJ) against ωB97M-V": {"on_each_member's_sign": {"agree": 2, "disagree": 0}, "on_each_pair's_order": {"agree": 1, "disagree": 0}, "mean_difference": -0.065, "mean_absolute_difference_as_percent_of_the_mean_size": 12.1, "mean_absolute_difference_in_changes_between_members_as_percent_of_their_mean_size": 20.0}, "r²SCAN-D4 against ωB97M-V": {"on_each_member's_sign": {"agree": 2, "disagree": 0}, "on_each_pair's_order": {"agree": 1, "disagree": 0}, "mean_difference": -0.275, "mean_absolute_difference_as_percent_of_the_mean_size": 51.4, "mean_absolute_difference_in_changes_between_members_as_percent_of_their_mean_size": 20.0}, "LC-ωPBE-D3(BJ) against ωB97M-V": {"on_each_member's_sign": {"agree": 2, "disagree": 0}, "on_each_pair's_order": {"agree": 1, "disagree": 0}, "mean_difference": 0.055, "mean_absolute_difference_as_percent_of_the_mean_size": 10.3, "mean_absolute_difference_in_changes_between_members_as_percent_of_their_mean_size": 20.0}}}]}